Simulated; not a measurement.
{"formula": "ZrAg2Au", "space_group": "I-4m2", "property": "Bader charges", "method": {"name": "r²SCAN, with Bader's analysis of the density", "program": "our DFT code", "known_error": "In our tests on over 100 crystals, our DFT code's and VASP's mean charges of an element differed by 0.01 e in the median, and by about 0.3 e at most, in perchlorates, where our DFT code's match a calculation with all the electrons."}, "notes": ["Sites are numbered by element in the order of the structure's list, and are given only where an element's atoms differ by 0.05 e or more.", "A Bader charge is not an oxidation state: in a salt it's usually smaller, and in an alloy it also counts how the atoms share the space.", "Our own script averages the atoms' charges, and gives any maximum of the density on a bond between two like atoms of a non-metal or metalloid to those atoms.", "Electrons between the atoms, as in an electride, count as an atom's unless the density has a maximum there.", "The values leave out spin–orbit coupling."], "structure": {"cell": {"a": 4.434, "c": 7.458}, "sites": [["Zr", "2a", 0, 0, 0], ["Ag", "2b", 0, 0, 0.5], ["Ag", "2c", 0, 0.5, 0.25], ["Au", "2d", 0, 0.5, 0.75]], "relaxed_in": "r²SCAN", "starting_structure": "a calculated one from the Alexandria database"}, "values": {"mean_charges_e": {"Zr": 1.73, "Ag": -0.34, "Au": -1.06}, "charges_of_unlike_sites_e": {"Ag1": -0.22, "Ag2": -0.46}, "mean_basin_volumes_Å3": {"Zr": 14.1, "Ag": 18.3, "Au": 22.6}}, "ground_state": {"method": "r²SCAN", "program": "our DFT code", "energy_above_hull_meV_per_atom": 82, "magnetic_order": "none"}, "run_times": {"this_property": ["Our DFT code, r²SCAN single point with Bader charges (4 atoms, 15×15×15 k-mesh): 19 s on 4 vCPUs (AMD EPYC)."]}}